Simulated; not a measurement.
{"formula": "RbKPuCl6", "space_group": "Cc", "property": "magnetic ground state among collinear orders", "method": {"name": "r²SCAN+U (U = 1 eV on Pu)", "program": "dft", "known_error": "Our tests don't give its error for the magnetic order of a compound of Np or Pu, and it can choose the wrong order, or give one to a crystal that really has none."}, "notes": ["The moments are spins alone, and a site's is that within a sphere whose radius is about 0.4 of its atom's shortest bond.", "The values with spin–orbit coupling rest on a further run, with no atom moved and the spins started along c. All the others leave it out. A small change in an actinide's spin doesn't show that the coupling matters little.", "The moments on plutonium are the spins alone, without the orbital moment, which opposes the spin and is usually as large or larger. The real moments on plutonium, and their order, may be quite different, or they may vanish."], "caution": "Some of these results are doubtful; see the notes after them.", "structure": {"cell": {"a": 7.4, "b": 12.985, "c": 11.573, "beta": 90.22}, "sites": [["Rb", "4a", 0, 0.0106, 0], ["K", "4a", 0.002, 0.3258, 0.26], ["Pu", "4a", 0.0019, 0.3437, 0.863], ["Cl", "4a", 0.062, 0.1685, 0.7596], ["Cl", "4a", 0.2115, 0.109, 0.2449], ["Cl", "4a", 0.2188, 0.4571, 0.7393], ["Cl", "4a", 0.2701, 0.2918, 0.9968], ["Cl", "4a", 0.2959, 0.2585, 0.5043], ["Cl", "4a", 0.4484, 0.0135, 0.9768]], "relaxed_in": "r²SCAN+U (U = 1 eV on Pu)", "starting_structure": "a calculated one from the Alexandria database"}, "values": {"magnetic_order": "ferromagnetic", "kind_of_order_is_decided_in_this_method": false, "net_moment_μB_per_formula_unit": 4.0, "magnetisation_T": 0.17, "site_moments_μB": {"Pu": 3.86}, "with_spin_orbit": {"sizes_of_spin_moments_μB": {"Pu": 3.68}, "net_spin_moment_μB_per_formula_unit": 3.86}, "without_it_on_the_same_k_points": {"sizes_of_spin_moments_μB": {"Pu": 3.86}, "net_spin_moment_μB_per_formula_unit": 4.0}, "list_of_orders": [{"order": "parallel spins", "energy_meV_per_magnetic_atom": 0}, {"order": "spins opposed in half of the Pu–Pu pairs at 7.07 Å and half at 7.28 Å", "energy_meV_per_magnetic_atom": 0.1}, {"order": "spins opposed in all of the Pu–Pu pairs at 7.07 Å and all at 7.28 Å", "energy_meV_per_magnetic_atom": 0.1}, {"order": "spins opposed in none of the Pu–Pu pairs at 7.07 Å and half at 7.28 Å", "energy_meV_per_magnetic_atom": 0.1}]}, "ground_state": {"method": "r²SCAN+U", "program": "dft", "energy_above_hull_meV_per_atom": 5}, "notes_on_the_results": {"notes": ["By their coarse meshes of k-points, the list's energies can be several meV off.", "The crystal's relaxation moved far from the starting structure.", "The crystal's relaxation began in space group P-31c with 18 atoms in the primitive cell, and didn't keep that symmetry.", "The magnetic order is undecided, since the lowest states are too close to rank with confidence. One of them has opposed spins and no net moment, and the values are for another. The spins lie 7.1 Å or more apart and hardly couple, so they would be paramagnetic at all but the lowest temperatures.", "This is the lowest state found from 15 collinear starts. The list's distances and energies, per Pu, are from rougher runs with fewer k-points, on the structure relaxed from parallel spins. In the rougher runs, an opposed order at +0.3 meV per Pu has a gap in r²SCAN+U that is 0.13 eV wider than parallel spins'. The list leaves out further states, from +0.1 up.", "The electrons with a U may settle in several states, and this is the lowest that a search found in this cell. The orbitals with a U have less symmetry than the starting structure, and the atoms were free to follow. An order of f orbitals can distort a crystal far more here than it really does."]}}